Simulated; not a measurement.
{"formula": "Cu2SiS3", "space_group": "Cc", "property": "point defect", "of": {"defect": "F on S's site", "site": ["S", "4a", 0.3821, 0.2387, 0.6171]}, "method": {"name": "r²SCAN supercell at one k-point, searched from several starting structures in PBEsol, corrected for its size, and set against HSE06's band edges", "program": "VASP 6.6.1, with our DFT code for the band edges and the permittivity, and pydefect 0.10.1 for the correction", "known_error": "Twenty donors' levels were 0.15 eV from measured ones on average, but the seven deeper than 0.1 eV were 0.4 off and the worst 1.4; formation energies were 0.5 eV off for Schottky and Frenkel pairs, nearly all in halides, and a like calculation of neutral oxygen vacancies was 0.8 eV off."}, "notes": ["F₂ is taken as no richer than at 1000 K and 1 bar, and all else is at 0 K.", "The remaining notes are on the crystal's structure and ground state.", "r²SCAN puts Cu's and Ag's filled d levels too high, so such a compound's gap is typically 0.6 to 1.1 eV too narrow, and can close."], "caution": "Some of these results are doubtful; see the notes after them.", "structure": {"cell": {"a": 6.308, "b": 11.103, "c": 6.288, "beta": 108.32}, "sites": [["Cu", "4a", 0, 0.0875, 0], ["Cu", "4a", 0, 0.2549, 0.4969], ["Si", "4a", 0.0215, 0.4152, 0.0197], ["S", "4a", 0.3716, 0.4158, 0.1168], ["S", "4a", 0.3821, 0.2387, 0.6171], ["S", "4a", 0.387, 0.0758, 0.1442]], "relaxed_in": "r²SCAN", "starting_structure": "a calculated one from the Materials Project"}, "values": {"host_band_gap_eV": 2.46, "stable_charges": [1, -1], "transition_levels": [{"charges": "+1/-1", "above_valence_band_eV": 1.3, "below_conduction_band_eV": 1.15}], "formation_energy_with_fermi_level_at_valence_band_top_eV": {"+1": 0.52, "-1": 3.13}, "formation_energy_with_fermi_level_in_mid_gap_eV": 1.75, "growth_for_these_energies": {"favours_the_defect": "most", "chemical_potentials_from_elements_at_0_K_eV": {"F": -4.16, "S": -1.0}, "in_equilibrium_with": ["the phases into which the crystal would decompose, in its place", "solid Cu₄Si from our own calculations", "solid Cu₅Si₂S₇ (structure by analogy)", "solid SiF₄ from the Materials Project"]}}, "ground_state": {"method": "r²SCAN", "program": "our DFT code", "energy_above_hull_meV_per_atom": 6, "magnetic_order": "none"}, "notes_on_the_results": {"notes": ["Charges from +1 to −1 were calculated, in a supercell of 48 atoms whose images lie 9.6 Å apart. There, at one mean-value k-point, away from Γ, VASP relaxed eleven defect structures with PBEsol, and then, with r²SCAN, the best at each charge that the defect held. A relaxation stops, often at its first step in the second functional, once it is predicted to gain under 4 meV more in the first or 8 meV in the second, and that gain is counted. One that runs out of steps may have up to 50 meV left. The size correction (after Kumagai and Oba) uses a static permittivity of 9.0 to 10.7 by axis. Of three sites it is on the one that is lowest at a charge of +1, by 0.03 and 0.34 eV in PBEsol. Its other charges were started only there, and on another site its levels may differ.", "Aligned by the mean electrostatic potential, HSE06's valence-band top lies 0.72 eV below r²SCAN's, and its conduction-band bottom 0.10 eV above r²SCAN's, whose gap is 1.63 eV with the supercell's settings. Unless it is said below, a deep level stays put while those edges move, so its depth changes by that edge's shift.", "The level (+1/−1) takes more than one electron at once (negative U), and there the charge 0 lies 0.69 eV higher with its electron self-trapped (and its self-interaction taken out).", "At a charge of +1, it has 1 Si at 1.61 Å, where S had 1 Si at 2.10 Å and 3 Cu at 2.27 to 2.29 Å (of which 3 Cu are now 3.07 to 3.24 Å away), and lies 0.6 Å off the site. At a charge of −1, it has 1 Si at 1.64 Å, where S had 1 Si at 2.10 Å and 3 Cu at 2.27 to 2.29 Å (of which 3 Cu are now 2.87 to 3.18 Å away), and lies 1.1 Å off the site, and one Si atom has moved 1.1 Å off its site.", "These energies put the crystal 6 meV per atom above its competing phases of other formulas, which is within the functional's error, so it is taken as level with them, which narrows the chemical potentials' range or fixes them.", "These further numbers aren't settled. The distortion that traps the electron costs 0.64 eV, so that its light would peak at 1.36 eV.", "With the Fermi level at the valence-band top, the formation energy is 2.51 eV at a charge of 0. By these runs that charge is never stable.", "Only the nearest neighbours are listed, so longer bonds may be left out. HSE06 often makes so wide a gap too narrow, by a few tenths of an eV or, in the widest, by over 2 eV, so levels may lie further from one edge or both than is given, and one just inside the true gap may be missed. The edges' error also passes into the formation energies of charged states, and of those with a shallow or localised carrier."]}, "run_times": {"this_property": ["Our DFT code, r²SCAN single point (12 atoms, 45 k-points): 6 s on 4 vCPUs (AMD EPYC 9R45).", "Our DFT code, HSE06 single point with band energies (12 atoms, 45 k-points, bands at 4 k-points): 86 s on 16 vCPUs (AMD EPYC).", "Our DFT code, r²SCAN single point with band energies (12 atoms, 108 k-points, bands at 4 k-points): 20 s on 4 vCPUs (AMD EPYC).", "Our DFT code, r²SCAN DFPT Γ-point phonons, permittivity and Born charges with their ground state (12 atoms, 80 k-points, further k-points of its own for the field's response): 86 s on 16 vCPUs (AMD EPYC).", "pydefect, finite-size charge corrections, 13 runs: 2 to 4 s each on 4 vCPUs (AMD EPYC), summing to 34 s.", "Its runs, timed or not, include those on the perfect crystal, and any on an element, but not those behind its hull of competing phases."]}}